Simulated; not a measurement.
{"material": "amorphous Zr₀.₈Hf₀.₂O₂ on SiGe", "family": "amorphous insulators on silicon, germanium and other cubic channels", "design": {"channel": "SiGe", "host": "Zr", "guest": "Hf", "share": 0.2, "nitrogen": 0}, "what": "one cell of amorphous Zr₀.₈Hf₀.₂O₂", "formula": "Hf7Zr28O70", "method": "Quenched from the melt with the learned potential PET-MAD, which also gave the vibrations, and relaxed with its cell in r²SCAN (our DFT code). The gap with vibrations is from one snapshot, so its difference from the gap at rest is noisy. A gap is at Γ. It passes over one filled level for every 20 anions, and up to as many empty ones that are spread over fewer than ten atoms. The optical permittivity is from r²SCAN in VASP.", "check_against_measurements": {"summary": "This method failed its check, against internal photoemission from one group on 12 channels and photoemission from seven groups on silicon. Between channels, a change in the insulator's conduction edge over the channel's valence edge was 0.68 eV off (root mean square), where 0.5 was allowed and predicting no change gives 0.70. A change of insulator was 0.69 eV off for electrons, against 0.64, and 0.87 for holes, against 0.92. Without silica, both were about twice as far off as predicting no change. Against internal photoemission, the conduction edges of insulators other than silica lay 0.5 eV too low on silicon, on average, and 0.5 eV too high on germanium. Barriers for holes were 0.7 eV too high on average, and Al₂O₃'s and HfO₂'s on silicon 0.9 to 2.3 eV too high. Nine of the alloy channels weren't compared, SiGe among them. The channel's gap, which the barrier for electrons subtracts, is unchecked, as are the density, the permittivity and the bonds.", "properties": {}}, "caveats": ["By our own rule, a cell is partly crystallised if its cations' strongest Bragg peak is over half a perfect crystal's. Glassy ones have 0.15 to 0.4 of it, and some lie between.", "The hybrid's gaps of these glasses can miss those of real films by about 2 eV either way. Silica's is 9.9 eV against a measured 8.9 (Afanas'ev and Stesmans, 2000)."], "quench_ps": 14.1, "partly_crystallised": false, "density_g_cm3": 6.106, "optical_permittivity_zz": 4.471, "gap_ev": {"r2scan": 4.142, "hse06": 5.205, "dielectric_dependent_pbe0": 5.722, "dielectric_dependent_pbe0_with_vibrations": 5.58}, "cations": {"Hf": {"anions_around": 6.571, "median_bond_angstrom": 2.121}, "Zr": {"anions_around": 6.821, "median_bond_angstrom": 2.139}}, "largest_force_left_ev_angstrom": 0.039, "structure_from_learned_potential": {"lattice_angstrom": [[11.143, 0.0, 0.0], [0.0, 11.143, 0.0], [0.0, 0.0, 11.143]], "sites_fractional": [["O", 0.8216, 0.1848, 0.6283], ["Hf", 0.8849, 0.1241, 0.4754], ["Zr", 0.4344, 0.5747, 0.9788], ["O", 0.3033, 0.104, 0.5174], ["Zr", 0.3134, 0.7638, 0.5203], ["Zr", 0.9731, 0.1701, 0.7454], ["O", 0.1836, 0.9939, 0.9607], ["O", 0.7389, 0.5855, 0.2344], ["O", 0.4479, 0.0089, 0.3214], ["O", 0.1803, 0.6606, 0.3637], ["O", 0.447, 0.4104, 0.4806], ["O", 0.4435, 0.6699, 0.6624], ["O", 0.3179, 0.3196, 0.6568], ["Zr", 0.5426, 0.8481, 0.0284], ["O", 0.6707, 0.2657, 0.0889], ["Zr", 0.5314, 0.8128, 0.7266], ["Hf", 0.1456, 0.5828, 0.8679], ["Zr", 0.0803, 0.3668, 0.2873], ["Hf", 0.3561, 0.0532, 0.9545], ["Zr", 0.596, 0.6931, 0.301], ["O", 0.8348, 0.7261, 0.0407], ["O", 0.0753, 0.1968, 0.912], ["O", 0.7155, 0.3582, 0.2965], ["O", 0.8694, 0.2972, 0.83], ["O", 0.0974, 0.5497, 0.699], ["Zr", 0.6267, 0.4361, 0.1435], ["Zr", 0.3292, 0.2884, 0.1542], ["O", 0.1602, 0.9308, 0.1942], ["O", 0.1381, 0.4055, 0.4621], ["Zr", 0.7869, 0.8006, 0.5216], ["O", 0.5269, 0.0433, 0.0357], ["O", 0.4725, 0.9568, 0.8236], ["O", 0.4201, 0.9005, 0.5988], ["O", 0.1482, 0.4169, 0.9396], ["O", 0.7569, 0.4947, 0.7672], ["Zr", 0.9097, 0.8571, 0.877], ["O", 0.0421, 0.1318, 0.5598], ["Zr", 0.0927, 0.5827, 0.5116], ["Zr", 0.3617, 0.5246, 0.3625], ["O", 0.1208, 0.2633, 0.1352], ["O", 0.0752, 0.7593, 0.888], ["O", 0.365, 0.875, 0.0319], ["O", 0.1895, 0.2079, 0.349], ["Zr", 0.6772, 0.1181, 0.977], ["Zr", 0.0772, 0.0935, 0.0822], ["O", 0.532, 0.5159, 0.2893], ["O", 0.6873, 0.8489, 0.6583], ["O", 0.7093, 0.1385, 0.3828], ["O", 0.4673, 0.2667, 0.2712], ["Zr", 0.2448, 0.2998, 0.8285], ["O", 0.706, 0.6369, 0.4575], ["O", 0.5425, 0.1726, 0.5611], ["O", 0.9812, 0.926, 0.0348], ["O", 0.271, 0.6663, 0.9769], ["O", 0.9299, 0.6931, 0.5625], ["Zr", 0.9109, 0.5691, 0.7057], ["O", 0.9645, 0.5362, 0.3447], ["Zr", 0.9144, 0.6074, 0.1675], ["Zr", 0.9772, 0.3565, 0.9803], ["O", 0.9609, 0.5371, 0.8925], ["O", 0.2911, 0.1044, 0.1442], ["O", 0.5478, 0.4005, 0.7246], ["Zr", 0.7565, 0.5937, 0.9242], ["O", 0.2537, 0.433, 0.2476], ["O", 0.8991, 0.2006, 0.0599], ["O", 0.4344, 0.436, 0.0876], ["O", 0.6402, 0.1829, 0.8211], ["O", 0.3478, 0.2416, 0.9736], ["O", 0.1049, 0.2894, 0.7061], ["O", 0.5026, 0.6857, 0.1161], ["Hf", 0.1797, 0.8225, 0.0294], ["Zr", 0.7063, 0.3188, 0.7142], ["Zr", 0.8404, 0.9075, 0.1482], ["O", 0.6054, 0.5077, 0.9689], ["O", 0.8317, 0.7154, 0.7952], ["O", 0.6954, 0.3723, 0.5277], ["O", 0.9417, 0.049, 0.229], ["O", 0.8672, 0.9503, 0.4691], ["O", 0.4259, 0.7003, 0.376], ["O", 0.9297, 0.2644, 0.3512], ["O", 0.5686, 0.7253, 0.8918], ["O", 0.7475, 0.9391, 0.9674], ["O", 0.0825, 0.7121, 0.1452], ["Zr", 0.2748, 0.0441, 0.3251], ["Hf", 0.4117, 0.481, 0.6559], ["Hf", 0.57, 0.2866, 0.4253], ["Zr", 0.1875, 0.2467, 0.541], ["O", 0.6393, 0.848, 0.4121], ["O", 0.2915, 0.5661, 0.5299], ["O", 0.9037, 0.7855, 0.277], ["O", 0.8093, 0.473, 0.0543], ["O", 0.308, 0.1222, 0.7849], ["O", 0.0105, 0.4553, 0.1398], ["Zr", 0.0899, 0.8047, 0.3055], ["Hf", 0.6168, 0.9929, 0.3156], ["O", 0.2207, 0.8941, 0.4101], ["O", 0.9128, 0.4631, 0.5612], ["Zr", 0.808, 0.2083, 0.2171], ["O", 0.6451, 0.8484, 0.1889], ["Zr", 0.7965, 0.485, 0.4203], ["Zr", 0.4209, 0.0772, 0.6492], ["O", 0.7216, 0.0524, 0.1722], ["O", 0.3266, 0.4939, 0.8247], ["O", 0.1581, 0.7436, 0.5867], ["O", 0.9418, 0.9952, 0.7789]]}, "structure_after_r2scan": {"lattice_angstrom": [[10.966, 0.281, -0.234], [0.281, 10.917, -0.321], [-0.234, -0.321, 11.206]], "sites_fractional": [["O", 0.8349, 0.1815, 0.6008], ["Hf", 0.9079, 0.1187, 0.4455], ["Zr", 0.408, 0.5507, 0.0016], ["O", 0.3404, 0.117, 0.5081], ["Zr", 0.3186, 0.7861, 0.544], ["Zr", 0.9825, 0.1661, 0.7275], ["O", 0.1659, 0.9903, 0.9689], ["O", 0.7253, 0.5912, 0.2336], ["O", 0.4392, 0.9314, 0.2847], ["O", 0.145, 0.6843, 0.3744], ["O", 0.4328, 0.3978, 0.4822], ["O", 0.466, 0.6783, 0.6663], ["O", 0.3392, 0.3004, 0.6729], ["Zr", 0.5271, 0.831, 0.0282], ["O", 0.6664, 0.2595, 0.0728], ["Zr", 0.566, 0.8185, 0.7341], ["Hf", 0.1376, 0.5778, 0.873], ["Zr", 0.0802, 0.3755, 0.2885], ["Hf", 0.341, 0.0358, 0.9605], ["Zr", 0.5808, 0.719, 0.3053], ["O", 0.8232, 0.7209, 0.0409], ["O", 0.0839, 0.203, 0.8934], ["O", 0.7133, 0.3556, 0.2893], ["O", 0.8582, 0.2722, 0.8233], ["O", 0.0946, 0.5588, 0.6997], ["Zr", 0.6314, 0.4436, 0.1403], ["Zr", 0.3277, 0.2718, 0.1629], ["O", 0.1595, 0.9353, 0.2096], ["O", 0.1442, 0.4183, 0.4643], ["Zr", 0.7943, 0.8238, 0.4993], ["O", 0.5124, 0.0303, 0.0729], ["O", 0.5018, 0.9519, 0.8672], ["O", 0.4376, 0.9203, 0.6306], ["O", 0.1641, 0.4137, 0.946], ["O", 0.7588, 0.4832, 0.7612], ["Zr", 0.9041, 0.8692, 0.8583], ["O", 0.0639, 0.1367, 0.5389], ["Zr", 0.091, 0.6043, 0.5208], ["Zr", 0.3657, 0.5315, 0.372], ["O", 0.1331, 0.2684, 0.1283], ["O", 0.0656, 0.7556, 0.8923], ["O", 0.3458, 0.8523, 0.0127], ["O", 0.1975, 0.21, 0.341], ["Zr", 0.6374, 0.0979, 0.9604], ["Zr", 0.0799, 0.0884, 0.1059], ["O", 0.5353, 0.5136, 0.3077], ["O", 0.7047, 0.8722, 0.6465], ["O", 0.7169, 0.1354, 0.3633], ["O", 0.4732, 0.1904, 0.2854], ["Zr", 0.2433, 0.2829, 0.831], ["O", 0.6983, 0.6634, 0.4538], ["O", 0.5761, 0.1896, 0.5681], ["O", 0.9692, 0.9346, 0.0295], ["O", 0.2422, 0.6459, 0.0194], ["O", 0.926, 0.7022, 0.5686], ["Zr", 0.9033, 0.568, 0.7018], ["O", 0.95, 0.5284, 0.3412], ["Zr", 0.9054, 0.6089, 0.1756], ["Zr", 0.9879, 0.3535, 0.9812], ["O", 0.961, 0.5229, 0.8856], ["O", 0.286, 0.0904, 0.144], ["O", 0.5524, 0.4082, 0.7223], ["Zr", 0.7433, 0.5867, 0.9173], ["O", 0.2612, 0.4304, 0.2563], ["O", 0.9221, 0.2071, 0.0717], ["O", 0.4392, 0.4146, 0.1065], ["O", 0.6006, 0.1684, 0.7984], ["O", 0.3512, 0.227, 0.9834], ["O", 0.1113, 0.296, 0.6959], ["O", 0.4895, 0.6753, 0.1237], ["Hf", 0.1582, 0.8186, 0.0441], ["Zr", 0.703, 0.2999, 0.7013], ["Zr", 0.8393, 0.886, 0.1432], ["O", 0.5889, 0.5067, 0.9697], ["O", 0.8156, 0.7136, 0.7967], ["O", 0.6937, 0.3872, 0.524], ["O", 0.9435, 0.0365, 0.248], ["O", 0.9324, 0.9371, 0.4616], ["O", 0.419, 0.7121, 0.3911], ["O", 0.939, 0.2647, 0.3355], ["O", 0.5899, 0.7214, 0.8922], ["O", 0.7459, 0.9483, 0.9306], ["O", 0.0398, 0.7464, 0.1599], ["Zr", 0.2949, 0.0346, 0.3302], ["Hf", 0.4109, 0.4909, 0.6636], ["Hf", 0.579, 0.2854, 0.4251], ["Zr", 0.2018, 0.255, 0.5339], ["O", 0.6506, 0.889, 0.3901], ["O", 0.2955, 0.585, 0.5357], ["O", 0.8727, 0.7848, 0.2934], ["O", 0.8089, 0.4697, 0.0523], ["O", 0.3118, 0.1017, 0.7894], ["O", 0.0257, 0.4692, 0.1359], ["Zr", 0.0636, 0.8437, 0.333], ["Hf", 0.5913, 0.0177, 0.2663], ["O", 0.2208, 0.9116, 0.429], ["O", 0.9089, 0.4685, 0.5513], ["Zr", 0.8054, 0.2047, 0.2031], ["O", 0.6461, 0.8442, 0.1729], ["Zr", 0.7829, 0.4958, 0.4155], ["Zr", 0.4464, 0.1103, 0.6623], ["O", 0.7284, 0.0465, 0.1437], ["O", 0.3262, 0.5115, 0.8266], ["O", 0.1667, 0.765, 0.6104], ["O", 0.956, 0.9907, 0.7572]]}, "run_times": ["r²SCAN and HSE06 on the channel's crystal in our DFT code (8 atoms): 40 s on 16 vCPUs (AMD EPYC).", "melt, quench and vibrations of the glass with PET-MAD, 6 runs (105 atoms): 776 to 2,480 s each on 4 vCPUs (AMD EPYC, Intel Xeon).", "r²SCAN relaxation of the glass in our DFT code, 6 runs (105 atoms): 126 to 591 s each on 16 vCPUs (AMD EPYC, Intel Xeon).", "levels of the glass in our DFT code, once with HSE06 and twice with dielectric-dependent PBE0, 6 runs (105 atoms): 230 to 538 s each on 16 vCPUs (AMD EPYC, Intel Xeon).", "melt and quench of the insulator on the channel with PET-MAD, 10 runs (224 atoms): 1,192 to 1,478 s each on 16 vCPUs (AMD EPYC).", "r²SCAN relaxation of the stack in our DFT code, 10 runs (224 atoms): 234 to 833 s each on 16 vCPUs (AMD EPYC, Intel Xeon)."]}